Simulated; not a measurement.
{"formula": "Ge7Si9", "space_group": "Pm", "property": "point defect", "of": {"defect": "interstitial H"}, "method": {"name": "HSE06 supercell at one k-point, with the atoms held where r²SCAN left them after a search in PBEsol, and corrected for its size", "program": "VASP 6.6.1, with our DFT code for the band gap and the permittivities, and pydefect 0.10.1 for the correction", "known_error": "Hydrogen's levels were 0.09 eV from measured ones on average in eight semiconductors."}, "notes": ["Only its likeliest places were calculated, so a lower one may have been missed. Only the nearest neighbours are listed, so longer bonds may be left out."], "values": {"host_band_gap_eV": 0.99, "stable_charges": [1, -1], "transition_levels": [{"charges": "+1/-1", "above_valence_band_eV": 0.52, "below_conduction_band_eV": 0.47}]}, "structure": {"cell": {"a": 11.069, "b": 3.915, "c": 15.656, "beta": 90}, "sites": [["Ge", "1a", 0, 0, 0], ["Ge", "1a", 0.0033, 0, 0.4967], ["Ge", "1a", 0.0076, 0, 0.2487], ["Ge", "1a", 0.1261, 0, 0.6267], ["Ge", "1a", 0.1308, 0, 0.8733], ["Ge", "1a", 0.4998, 0, 0.4986], ["Ge", "1a", 0.6266, 0, 0.6267], ["Ge", "1a", 0.6306, 0, 0.3724], ["Ge", "1b", 0.253, 0.5, 0.1226], ["Ge", "1b", 0.2568, 0.5, 0.6262], ["Ge", "1b", 0.3813, 0.5, 0.2502], ["Ge", "1b", 0.3837, 0.5, 0.9964], ["Ge", "1b", 0.7574, 0.5, 0.625], ["Ge", "1b", 0.8768, 0.5, 0.2483], ["Si", "1a", 0.1286, 0, 0.1228], ["Si", "1a", 0.1329, 0, 0.3737], ["Si", "1a", 0.5038, 0, 0.7532], ["Si", "1a", 0.5066, 0, 0.2467], ["Si", "1a", 0.5094, 0, 0.9981], ["Si", "1a", 0.6292, 0, 0.123], ["Si", "1a", 0.6314, 0, 0.8745], ["Si", "1a", 1.0005, 0, 0.7511], ["Si", "1b", 0.2536, 0.5, 0.3751], ["Si", "1b", 0.2565, 0.5, 0.8725], ["Si", "1b", 0.3753, 0.5, 0.4983], ["Si", "1b", 0.3824, 0.5, 0.7516], ["Si", "1b", 0.751, 0.5, 0.1225], ["Si", "1b", 0.7534, 0.5, 0.874], ["Si", "1b", 0.7551, 0.5, 0.3749], ["Si", "1b", 0.8739, 0.5, 0.9989], ["Si", "1b", 0.8781, 0.5, 0.4972], ["Si", "1b", 0.8799, 0.5, 0.7521]], "relaxed_in": "r²SCAN", "starting_structure": "a calculated one from the Open Quantum Materials Database"}, "ground_state": {"method": "r²SCAN", "program": "our DFT code", "energy_above_hull_meV_per_atom": 9, "magnetic_order": "none"}, "notes_on_the_results": {"notes": ["Charges from +1 to −1 were calculated, in a supercell of 96 atoms whose images lie 11.1 Å apart. There, at one mean-value k-point, away from Γ, VASP relaxed 14 defect structures with PBEsol, and then, with r²SCAN, the best at each charge that the defect held. A relaxation stops, often at its first step in the second functional, once it is predicted to gain under 4 meV more in the first or 8 meV in the second, and that gain is counted. One that runs out of steps may have up to 50 meV left. The size correction (after Kumagai and Oba) uses a static permittivity of 13.1.", "VASP then ran HSE06 on three of the defect's structures and on the perfect cell, with the atoms held. Those are the states that were stable in r²SCAN or might become so, and the hybrid hasn't tested any other charge. The valence-band top is the perfect cell's highest level, moved by r²SCAN's step from its k-point to the true top, and the gap of 1.0 eV is HSE06's by our DFT code.", "As the Fermi level rises through the gap, the defect's charge goes from +1 to −1. (+1/−1) lies 0.52 eV above the valence-band top and 0.47 eV below the conduction-band bottom. It takes more than one electron at once (negative U), and there the charge 0 lies 0.27 eV higher.", "Counting from the valence-band top, the study from r²SCAN's energies, in the same gap, has (+1/−1) at 0.49 eV.", "At a charge of +1, it has 1 Si at 1.56 Å and 1 Ge at 1.67 Å. At a charge of −1, it has 1 Si at 1.59 Å.", "The remaining notes are on the crystal's structure and ground state.", "At its size, the gap in r²SCAN is typically 20 to 40% too narrow, by our tests, and can be under half the real one."]}, "run_times": {"this_property": ["Our DFT code, r²SCAN single point (32 atoms, 12 k-points): 28 s on 4 vCPUs (Intel Xeon).", "Our DFT code, HSE06 single point with band energies (32 atoms, 18 k-points, bands at 5 k-points): 6.2 min on 32 vCPUs (Intel Xeon).", "Our DFT code, r²SCAN single point with band energies (32 atoms, 36 k-points, bands at 4 k-points): 14 s on 16 vCPUs (Intel Xeon).", "Our DFT code, r²SCAN DFPT Γ-point phonons, permittivity and Born charges with their ground state (32 atoms, 36 k-points, 144-point k-mesh for the field's response in a reduced basis): 2.4 h on 16 vCPUs (Intel Xeon).", "Our DFT code, r²SCAN DFPT permittivity and Born charges with their ground state (32 atoms, 162 k-points, 384-point k-mesh for the density and further k-points of its own for the field's response): 10 min on 32 vCPUs (Intel Xeon).", "pydefect, finite-size charge corrections, 16 runs: 2 s each on 4 vCPUs (AMD EPYC), summing to 32 s.", "Its runs, timed or not, include those on the perfect crystal, and the semilocal search for the defect's structures."]}}